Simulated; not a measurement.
{"formula": "AgZn3GaS5", "space_group": "P1", "property": "point defect", "of": {"defect": "Pm on Ag's site", "site": ["Ag", "1a", 0, 0, 0]}, "method": {"name": "r²SCAN supercell at one k-point, searched from several starting structures in PBEsol, corrected for its size, and set against HSE06's band edges, with the 4f electrons of Pm held in the core, as many as Pm³⁺ has", "program": "VASP 6.6.1, with our DFT code for the band edges and the permittivity, and pydefect 0.10.1 for the correction", "known_error": "This sort of defect wasn't checked systematically, but donors' levels deeper than 0.1 eV were 0.4 eV from measured ones on average, and anion vacancies' 0.6 eV; any level at which the 4f shell of Pm gains or loses an electron is missing, and so is any charge that needs one; formation energies were 0.5 eV off for Schottky and Frenkel pairs, nearly all in halides, and a like calculation of neutral oxygen vacancies was 0.8 eV off."}, "notes": ["Charges from +2 to 0 were calculated, in a supercell of 80 atoms whose images lie 12.0 Å apart. There, at one mean-value k-point, away from Γ, VASP relaxed eleven defect structures with PBEsol, and then, with r²SCAN, the best at each charge that the defect held. A relaxation stops, often at its first step in the second functional, once it is predicted to gain under 4 meV more in the first or 8 meV in the second, and that gain is counted. One that runs out of steps may have up to 50 meV left. The size correction (after Kumagai and Oba) uses a static permittivity of 8.5 to 8.9 by axis. Of two sites it is on the one that is lowest at a charge of +2, by 0.24 eV in PBEsol. Its other charges were started only there, and on another site its levels may differ.", "The remaining notes are on the crystal's structure and ground state.", "r²SCAN puts Cu's and Ag's filled d levels too high, so such a compound's gap is typically 0.6 to 1.1 eV too narrow, and can close."], "caution": "Some of these results are doubtful; see the notes after them.", "structure": {"cell": {"a": 6.339, "b": 6.667, "c": 10.193, "alpha": 70.97, "beta": 90, "gamma": 89.96}, "sites": [["Ag", "1a", 0, 0, 0], ["Ag", "1a", 0.4981, 0.1329, 0.4015], ["Zn", "1a", 0.0056, 0.7866, 0.407], ["Zn", "1a", 0.0064, 0.4077, 0.1982], ["Zn", "1a", 0.497, 0.3434, 0.9973], ["Zn", "1a", 0.5087, 0.9243, 0.8072], ["Zn", "1a", 0.512, 0.5241, 0.6027], ["Zn", "1a", 1.0029, 0.596, 0.8029], ["Ga", "1a", 0.0052, 0.1915, 0.6002], ["Ga", "1a", 0.5057, 0.7268, 0.2027], ["S", "1a", 0.1007, 0.1283, 0.4016], ["S", "1a", 0.1356, 0.5154, 0.6051], ["S", "1a", 0.1349, 0.3567, 1.0011], ["S", "1a", 0.1393, 0.9303, 0.784], ["S", "1a", 0.1457, 0.7206, 0.2161], ["S", "1a", 0.6025, 0.9985, 0.0085], ["S", "1a", 0.6338, 0.6, 0.7976], ["S", "1a", 0.6369, 0.7737, 0.4], ["S", "1a", 0.6377, 0.4181, 0.1877], ["S", "1a", 0.6456, 0.1926, 0.6179]], "relaxed_in": "r²SCAN", "starting_structure": "a calculated one from the Materials Project"}, "values": {"host_band_gap_eV": 2.85, "stable_charges": [2, 1, 0], "further_charges_may_be_stable": true, "transition_levels": [{"charges": "+2/+1", "above_valence_band_eV": 2.23, "below_conduction_band_eV": 0.62, "kind": "electron localised at the defect"}, {"charges": "+1/0", "above_valence_band_eV": 2.33, "below_conduction_band_eV": 0.53}], "formation_energy_with_fermi_level_at_valence_band_top_eV": {"+2": -0.81, "+1": 1.42, "0": 3.75}, "formation_energy_with_fermi_level_in_mid_gap_eV": 2.04, "growth_for_these_energies": {"favours_the_defect": "most", "chemical_potentials_from_elements_at_0_K_eV": {"Pm": -4.82, "Ag": 0.0}, "in_equilibrium_with": ["the phases into which the crystal would decompose, in its place", "elemental Ag", "solid ZnS from the Materials Project", "solid AgGaS₂ from the Materials Project", "solid Pm₃GaS₆ (structure by analogy)", "solid ZnGa₂S₄ from the Materials Project"]}, "unpaired_electrons_outside_4f_shells": {"+2": 0, "+1": 1, "0": 0}, "capture_of_a_carrier": {"charge_before": 1, "captures": "hole", "zero_phonon_line_eV": 2.23, "relaxation_energy_eV": 0.25, "mean_phonon_energy_meV": 28, "huang_rhys_factor": 8.6, "classical_barrier_to_nonradiative_capture_eV": 4.03, "emission_peak_if_radiative_eV": 1.99, "emission_width_at_300_K_eV": 0.28}}, "ground_state": {"method": "r²SCAN", "program": "our DFT code", "energy_above_hull_meV_per_atom": 13, "magnetic_order": "none"}, "notes_on_the_results": {"notes": ["Aligned by the mean electrostatic potential, HSE06's valence-band top lies 0.48 eV below r²SCAN's, and its conduction-band bottom 0.21 eV above r²SCAN's, whose gap is 2.16 eV with the supercell's settings. Unless it is said below, a deep level stays put while those edges move, so its depth changes by that edge's shift.", "At the level (+2/+1) the electron is localised on a single Pm (one with 5 S neighbours). Its energy is taken from the orbital that it fills, in the distorted cell with that orbital empty, since r²SCAN would spread it out, and moves with the conduction-band bottom from r²SCAN to HSE06.", "At a charge of +2, it has 5 S at 2.66 to 3.08 Å, where Ag had 4 S at 2.52 to 2.55 Å, and lies 0.4 Å off the site. At a charge of 0, it has 5 S at 2.63 to 2.86 Å, where Ag had 4 S at 2.52 to 2.55 Å, and lies 0.4 Å off the site, and one Ga atom has moved 1.4 Å away from the defect's site. At a charge of +1 the defect has the localised electron. 56% of its orbital is on one Pm, with 14% on one Ga nearby. The Pm's 5 bonds to S, of 2.66 to 3.08 Å, change by between −0.07 and +0.03 Å.", "These energies put the crystal 13 meV per atom above its competing phases of other formulas, which is within the functional's error, so it is taken as level with them, which narrows the chemical potentials' range or fixes them.", "At a charge of +1 the defect can capture a hole from the valence-band top, which frees 2.23 eV. The atoms then move, by 2.8 amu^½ Å in mass-weighted distance, and give 0.25 eV to phonons, so the emission peaks at 1.99 eV. Of that relaxation, 0.09 eV is the correction for the cell's size, mostly for the ions' polarisation beyond it. The motion and its forces are only those within the cell. By the forces that set off that motion, the phonons' mean energy is 28 meV, and so the Huang–Rhys factor is 8.6. That makes the band 0.20 eV wide at half its height in the cold, and 0.28 eV at 300 K. The two states' parabolas cross 4.0 eV up, which is the classical barrier to capture without light. Any error in HSE06's gap passes into these energies. Stiff modes rule the phonons' mean energy, so the Huang–Rhys factor is a lower bound. This isn't the light of a transition within Pm's own d or f shells, which wasn't calculated. In our tests in GaN, this method's emission peaks were 0.15 to 0.9 eV too low.", "The 4f electrons of Pm are held in the core, so any band edge, level or trapping that they would bring is left out. No run was made at a negative charge, since the search stops where PBEsol shows no level of the defect's own for more electrons, so such a state isn't ruled out.", "With the Fermi level less than 0.41 eV above the valence-band top its energy is below zero, so it would form until it had pushed the Fermi level back.", "The charge +1 is stable by only 0.05 eV, which is within this method's error, so it may not be stable at all. Only the nearest neighbours are listed, so longer bonds may be left out. HSE06 often makes so wide a gap too narrow, by a few tenths of an eV or, in the widest, by over 2 eV, so levels may lie further from one edge or both than is given, and one just inside the true gap may be missed. The edges' error also passes into the formation energies of charged states, and of those with a shallow or localised carrier."]}, "run_times": {"this_property": ["Our DFT code, r²SCAN single point (20 atoms, 24 k-points): 15 s on 4 vCPUs (AMD EPYC 9R45).", "Our DFT code, HSE06 single point (20 atoms, 24 k-points): 3.4 min on 16 vCPUs (AMD EPYC).", "Our DFT code, r²SCAN single point with band energies (20 atoms, 75 k-points, bands at 4 k-points): 51 s on 4 vCPUs (AMD EPYC 9R45).", "Our DFT code, r²SCAN DFPT Γ-point phonons, permittivity and Born charges with their ground state (20 atoms, 36 k-points, further k-points of its own for the field's response): 3.8 min on 16 vCPUs (AMD EPYC).", "pydefect, finite-size charge corrections, 17 runs: 2 to 6 s each on 4 vCPUs, summing to 50 s.", "Its runs, timed or not, include those on the perfect crystal, and any on an element, but not those behind its hull of competing phases."]}}